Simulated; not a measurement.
{"material": "amorphous Ge₁₅Te₄₅Se₄₀", "nominal_atomic_percent": {"Ge": 15.0, "Se": 40.0, "Te": 45.0}, "how_its_cells_were_made": "A learned potential (a NEP) cooled 6 melts of about 100 atoms (starting temperature 1200 K) at 0.7 K/ps, under 0.3 GPa, and another, PET-MAD, annealed them. VASP, in r²SCAN+rVV10 without spin, then relaxed each glass's atoms and volume at 0 K. The melts were cooled under a load, which was chosen to bring six trial glasses near their measured densities. So fast a quench leaves more disorder than a real glass has, and the composition may really crystallise or unmix.", "cells": 6, "density": {"method": "The volume that VASP's r²SCAN+rVV10 gave after the learned potential's quench.", "known_error": "It was about 4% under the measured density in 32 chalcogenide glasses and films.", "g_per_cm3": 4.97}, "thermal_conductivity": {"method": "Calculated by the harmonic theory of Allen and Feldman, in r²SCAN+rVV10 without spin, by our plane-wave PAW DFT code. That relaxed each cell's atoms again at its volume, to 0.003 eV/Å, and found its force constants by perturbation theory, at 300 eV and Γ. They were interpolated to 4×4×4 wavevectors, with the long-ranged forces of the Born charges. Those forces are left out in cells 1, 2 and 5, where the filled and empty levels at that k-point, which may be a defect's, lie within 0.5 eV, and the levels there are smeared by 0.05 eV. A mode's diffusivity sums its couplings to the others by the heat flux, and we gave that sum's delta function a Gaussian's standard deviation of 0.3 to 0.31 meV, which is four spacings of the lower half of the modes. The modes have Bose–Einstein statistics, and the structure is frozen at every temperature. Anharmonicity, the long free paths of sound waves, any electrons' heat and a film's interfaces are left out.", "known_error": "It usually reads low, and it failed its check on changes. For about 35 chalcogenide glasses and films at room temperature, it gave a median of about 0.75 of the measured value, and 0.6 to 1.15 for eight in ten. Most bulk selenides read about 0.7, as did Ge₂Sb₂Te₅, the best-measured film, while one laboratory's films and two Te-rich glasses mostly read high. It followed the changes among bulk Ge–Ga–Se glasses, but among like tellurides it did worse than assuming none. Other temperatures are unchecked, and many such glasses soften or crystallise below 600 K.", "numerical_tests": "In tests on about ten chalcogenide cells, another k-point moved the value at 300 K by up to 4%, and the recommended 500 eV by about 1% at most. Leaving out the Born charges' forces lowered it by 2 to 6%. VASP's force constants, with our own sum, gave 7% more in one cell. Twice the atoms moved GeSe₂'s by −1 ± 3%.", "cautions": ["Some of these results are doubtful; see the notes after them."], "at_300_k_w_per_m_k": 0.127, "its_standard_error_over_the_cells": 0.002, "by_cell_at_300_k_w_per_m_k": {"1": 0.124, "2": 0.134, "3": 0.132, "4": 0.12, "5": 0.123, "6": 0.129}, "thermal_diffusivity_at_300_k_mm2_per_s": 0.106, "by_temperature_w_per_m_k": {"100 K": 0.12, "150 K": 0.124, "200 K": 0.126, "250 K": 0.127, "300 K": 0.127, "400 K": 0.128, "500 K": 0.128, "600 K": 0.128}, "notes_on_the_results": {"cautions": ["In cell 2, some interpolated modes away from Γ are imaginary, and are left out."]}}, "minimum_thermal_conductivity": {"method": "Cahill and Pohl's formula, for comparison, with the speeds of sound from Voigt's averages of VASP's r²SCAN+rVV10 elastic constants. For those a learned potential proposed how the ions follow a strain.", "known_error": "It reads high. For about 35 chalcogenides, the value at 300 K was a median 1.3 times the measured one, and 1.1 to 2.1 for eight in ten. Such cells' Young's moduli average about 14% under the measured ones, so the speeds are probably a little low.", "longitudinal_and_transverse_speeds_km_per_s": [2.12, 1.13], "at_300_k_w_per_m_k": 0.23, "at_high_temperature_w_per_m_k": 0.24}, "thermodynamics": {"method": "Our harmonic sums over the same r²SCAN+rVV10 modes of our DFT code, at constant volume.", "known_error": "They weren't checked against measurements. They leave out anharmonicity, expansion, the glass transition and the configurational entropy.", "heat_capacity_j_per_g_k": {"100 K": 0.189, "150 K": 0.217, "200 K": 0.229, "250 K": 0.236, "300 K": 0.24, "400 K": 0.244, "500 K": 0.246, "600 K": 0.247}, "vibrational_entropy_at_300_k_j_per_k_and_mole_of_atoms": 45.9, "zero_point_energy_mev_per_atom": 22.5}, "vibrations": {"method": "Our sums over the same harmonic r²SCAN+rVV10 modes and Allen–Feldman diffusivities of our DFT code, with the cells pooled. A participation ratio is 1 where all atoms share a mode's energy equally.", "known_error": "They weren't checked against measurements. In four cells of various glasses, VASP's wavenumbers agreed within about 5 cm⁻¹ (root mean square). So small a cell describes the lowest band poorly, and overstates a localised mode's participation ratio.", "columns": ["per cent of the modes", "their mean diffusivity in mm²/s", "per cent of the conductivity at 300 K", "their mean participation ratio at Γ", "per cent of the infrared intensity at Γ, by the Born charges of cells 3, 4 and 6"], "by_wavenumber_per_cm": {"0 to 20": [3.8, 0.4, 14.7, 0.39, 0.7], "20 to 40": [11.7, 0.253, 28.9, 0.45, 2.9], "40 to 60": [13.5, 0.177, 23.4, 0.45, 5.0], "60 to 80": [13.3, 0.126, 16.2, 0.41, 6.8], "80 to 100": [11.1, 0.084, 9.0, 0.37, 6.7], "100 to 120": [6.6, 0.047, 2.9, 0.24, 7.2], "120 to 140": [3.8, 0.026, 0.9, 0.14, 6.0], "140 to 160": [4.8, 0.02, 0.9, 0.1, 6.0], "160 to 180": [6.1, 0.015, 0.9, 0.1, 5.8], "180 to 200": [5.2, 0.011, 0.5, 0.09, 4.5], "200 to 220": [4.2, 0.006, 0.2, 0.06, 4.6], "220 to 240": [3.4, 0.004, 0.1, 0.05, 6.6], "240 to 260": [3.5, 0.013, 0.4, 0.09, 14.7], "260 to 280": [3.6, 0.013, 0.4, 0.1, 9.9], "280 to 300": [3.5, 0.014, 0.4, 0.1, 8.5], "300 to 320": [1.7, 0.013, 0.2, 0.08, 3.8], "320 to 340": [0.1, 0.0, 0.0, 0.04, 0.4]}}, "dielectric_response": {"method": "Perturbation theory in r²SCAN+rVV10 by our DFT code, on one shifted k-point, with the ions' part from the harmonic modes at Γ. One soft mode can dominate that part in a cell, so these are medians over cells 3, 4 and 6.", "known_error": "These weren't checked against measurements, and defect levels in a quenched cell's gap can inflate them. In 99 chalcogenide cells the electronic constant was a median 6% above that of a method in VASP, and the static one 9%. In cells 3, 4 and 6, the program warned that the k-points may be too few for this response.", "electronic_dielectric_constant": 11.6, "static_dielectric_constant": 20.5, "mean_born_charges_e": {"Ge": 2.56, "Se": -1.42, "Te": 0.41}}, "run_times": ["r²SCAN+rVV10 relaxation, perturbation theory and Allen–Feldman sums in our DFT code, 3 runs (100 atoms): 1,727 to 2,816 s each on 16 vCPUs (AMD EPYC).", "r²SCAN+rVV10 relaxation, perturbation theory with a field and Allen–Feldman sums in our DFT code, 3 runs (100 atoms): 2,740 to 3,003 s each on 16 vCPUs (AMD EPYC)."]}